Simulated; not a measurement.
{"formula": "BaFeO3", "space_group": "Pm-3m", "property": "vacancy", "of": {"defect": "Fe vacancy", "charge": 0}, "method": {"name": "r²SCAN+U (U = 2.5 eV on Fe) supercell, relaxed in a fixed cell", "program": "dft", "known_error": ""}, "notes": ["It is in a ferromagnetic supercell of 60 atoms that repeats every 9.7 Å.", "No start put an electron or a hole on a chosen atom, so a lower state in which one is trapped may have been missed.", "With a U, the energy of elemental Fe has a shift that is fitted to measured formation enthalpies.", "In the compound the chemical potential of Fe is at most its element's, and wherever it is lower, the vacancy costs less by as much.", "The remaining notes are on the crystal's structure and ground state.", "r²SCAN+U can choose the wrong magnetic order, or give one to a crystal that really has none."], "caution": "The crystal's structure or ground state is in some doubt; see the notes after the results.", "values": {"formation_energy_with_its_atom_put_in_its_element_eV": 5.47, "the_same_with_no_atom_moved_eV": 8.62, "element_as": "Fe's fitted energy", "change_of_net_moment_muB": -6.3}, "structure": {"cell": {"a": 3.962}, "sites": [["Ba", "1a", 0, 0, 0], ["Fe", "1b", 0.5, 0.5, 0.5], ["O", "3c", 0, 0.5, 0.5]], "relaxed_in": "r²SCAN+U (U = 2.5 eV on Fe)", "starting_structure": "a calculated one from the Materials Project"}, "ground_state": {"method": "r²SCAN+U", "program": "dft", "energy_above_hull_meV_per_atom": 48, "magnetic_order": "ferromagnetic"}, "notes_on_the_results": {"notes": ["Relaxing moves the nearest atoms: 6 O by between 0.91 Å inwards and 0.31 Å outwards. The distances that shorten by 0.4 Å or more, to under 3.6 Å, are 1 O–O from 2.80 to 1.23 Å and 2 O–O from 3.96 to 3.32 Å.", "A learned potential (PET-OMat) gave DFT its first guess. It also pushed the atoms around this vacancy to look for other minima, and the lowest that it reached in that way led DFT to the form that counts. Such a search can miss a still lower one. Also relaxed: the same site from its first guess, 0.60 eV higher (its largest move is O's 0.30 Å). That comparison is only on the relaxation's coarser k-points.", "The remaining notes are on the crystal's structure and ground state.", "The crystal lies 48 meV per atom above another structure of this formula, in space group R3m.", "The Fe ions lie on a symmetry axis and, by a rough count from the net moment, may have their d level partly filled, and no run started from a Jahn–Teller distortion that alternates from ion to ion. So r²SCAN+U could have missed a gap that needs such a distortion, or an order of the orbitals or charges.", "The crystal comes out as a metal with its U, which suits insulators: a U favours moments, and an order of charges or orbitals that would open a gap can be missed."]}, "run_times": {"this_property": ["The learned potential PET-OMat, relaxations of a supercell with a vacancy (59 atoms, 1 defect position): 75 s on 16 vCPUs (AMD EPYC).", "r²SCAN+U relaxation in a fixed cell, 4 runs (3×3×3 k-mesh, spin-polarised): from 58 s (59 atoms, 5 steps) to 2.5 min (59 atoms, 6 steps) on 16 vCPUs (AMD EPYC), summing to 7.2 min.", "r²SCAN+U single point, 2 runs (5 atoms, spin-polarised): 16 s (324 k-points) and 57 s (2,304 k-points) on 4 vCPUs (AMD EPYC).", "r²SCAN+U single point, 3 runs (spin-polarised): from 92 s (59 atoms, 3×3×3 k-mesh) to 9.4 min (59 atoms, 192 k-points) on 16 vCPUs (AMD EPYC), summing to 20 min.", "Together these used 7.7 vCPU-hours.", "Its runs, timed or not, include those on the perfect crystal, but not any shared ones behind its element's energy."]}}